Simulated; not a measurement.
{"formula": "Cu6GeSi", "space_group": "P4/mmm", "property": "orbital make-up of the electronic states", "method": {"name": "r²SCAN, with Löwdin's projections of the states", "program": "our DFT code", "known_error": "In our tests on 61 crystals, our DFT code and VASP agreed within 0.05 eV on a centre and 1 point on a share nine times in ten, but another choice of orbitals often changes a share by 10 to 60% of itself, and typically moves a centre by 0.1 eV, or by 0.3 for an early metal's d and 0.7 for a metal's p."}, "notes": ["Our DFT code projects the states on free atoms' orbitals, made orthogonal by Löwdin's method, and our own script averages over energy, so counts and shares are approximate.", "A shell's centre is the mean energy of the middle 80% of its filled states, over all its element's atoms, and its marks are the means around their 10% and 90% points. Its count includes its share of the bonds, so a formally empty shell has one too.", "Energies are from the Fermi level, and states are counted down to −12 eV, or −17 for Ge 4s, Ge 4p and Si 3p. A shell may have gaps between its marks, so its centre is a mean and needn't be a level. Weight in a distant band can pull a mark far out, and the centre too.", "Densities of states are of both spins, and are converged to about 5%, except beside narrow peaks and in dips. Those at the Fermi level are averaged over about 0.1 eV, so beside a steep edge they take in its tail.", "The rest of the states lies in shells that aren't named, such as most elements' outer s, or in no orbital, as between the atoms. Most metals' empty p shells aren't projected on, so their neighbours' counts and shares take in part of that weight."], "structure": {"cell": {"a": 3.635, "c": 7.271}, "sites": [["Cu", "1a", 0, 0, 0], ["Cu", "1b", 0, 0, 0.5], ["Cu", "4i", 0, 0.5, 0.258], ["Ge", "1c", 0.5, 0.5, 0], ["Si", "1d", 0.5, 0.5, 0.5]], "relaxed_in": "r²SCAN", "starting_structure": "a calculated one from the Alexandria database"}, "values": {"filled_shells": {"Cu 3d": {"electrons_per_atom": 9.7, "centre_eV": -3.58, "lower_mark_eV": -5.1, "upper_mark_eV": -2.3}, "Ge 4s": {"electrons_per_atom": 1.6, "centre_eV": -9.11, "lower_mark_eV": -11.7, "upper_mark_eV": -2.0}, "Ge 4p": {"electrons_per_atom": 3.4, "centre_eV": -4.3, "lower_mark_eV": -7.5, "upper_mark_eV": -0.7}, "Si 3p": {"electrons_per_atom": 3.4, "centre_eV": -4.49, "lower_mark_eV": -7.7, "upper_mark_eV": -0.7}}, "states_at_the_fermi_level_per_eV_per_atom": 0.31, "mean_states_per_eV_per_atom_in_ranges_from_the_fermi_level": {"−1.5 to 0 eV": 0.4, "−0.3 to 0 eV": 0.28, "0 to 0.3 eV": 0.29, "0 to 1.5 eV": 0.25}, "shares_at_the_fermi_level_percent": {"Cu 3d": 28, "Si 3p": 21, "Ge 4p": 20, "Ge 4s": 5, "the rest": 26}, "states_at_the_fermi_level_per_eV_per_atom_of_its_element": {"Cu 3d": 0.11, "Ge 4s": 0.12, "Ge 4p": 0.48, "Si 3p": 0.52}}, "ground_state": {"method": "r²SCAN", "program": "our DFT code", "energy_above_hull_meV_per_atom": 48, "magnetic_order": "none"}, "notes_on_the_results": {"notes": ["Within 1.5 eV of the Fermi level the density of states, per eV and atom and averaged over about 0.1 eV, is highest (0.64) at −1.40 eV. It stays above half of that from −1.63 to −0.43 eV, which reaches beyond those 1.5 eV. Within 1.5 eV of the Fermi level it is lowest (0.20) at the upper end of that range."]}, "run_times": {"this_property": ["Our DFT code, r²SCAN single point with density of states (8 atoms, 500 k-points, 2,916-point k-mesh for the density of states): 48 s on 4 vCPUs (AMD EPYC)."]}}